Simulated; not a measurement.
{"formula": "ZnIn2S4", "space_group": "Fd-3m", "property": "point defect", "of": {"defect": "In on Zn's site"}, "method": {"name": "HSE06 supercell at one k-point, with the atoms held where r²SCAN left them after a search in PBEsol, and corrected for its size", "program": "VASP 6.6.1, with our DFT code for the band gap and the permittivities, and pydefect 0.10.1 for the correction"}, "notes": ["Charges from +1 to −1 were calculated, in a supercell of 56 atoms whose images lie 10.6 Å apart. There, at one mean-value k-point, away from Γ, VASP relaxed twelve defect structures with PBEsol, and then, with r²SCAN, the best at each charge that the defect held. A relaxation stops, often at its first step in the second functional, once it is predicted to gain under 4 meV more in the first or 8 meV in the second, and that gain is counted. One that runs out of steps may have up to 50 meV left. The size correction (after Kumagai and Oba) uses a static permittivity of 13.0.", "Only the nearest neighbours are listed, so longer bonds may be left out.", "A shallow level's depth isn't the hybrid's own, since the model takes its mass and permittivity from the study in r²SCAN.", "The remaining notes are on the crystal's structure and ground state.", "The gap in r²SCAN is typically 20 to 30% too narrow, by our tests."], "caution": "Some of these results are doubtful; see the notes after them.", "values": {"host_band_gap_eV": 2.36, "stable_charges": [1, 0], "transition_levels": [{"charges": "+1/0", "above_valence_band_eV": 2.35, "below_conduction_band_eV": 0.01, "kind": "shallow donor"}]}, "structure": {"origin_choice": 2, "cell": {"a": 10.641}, "sites": [["Zn", "8a", 0.125, 0.125, 0.125], ["In", "16d", 0.5, 0.5, 0.5], ["S", "32e", 0.254, 0.254, 0.254]], "relaxed_in": "r²SCAN", "starting_structure": "a calculated one from the Materials Project"}, "ground_state": {"method": "r²SCAN", "program": "our DFT code", "energy_above_hull_meV_per_atom": 0, "magnetic_order": "none"}, "notes_on_the_results": {"notes": ["VASP then ran HSE06 on four of the defect's structures and on the perfect cell, with the atoms held. Those are the states that were stable in r²SCAN or might become so, and the hybrid hasn't tested any other charge. The valence-band top is the perfect cell's highest level, moved by r²SCAN's step from its k-point to the true top, and the gap of 2.4 eV is HSE06's by our DFT code.", "As the Fermi level rises through the gap, the defect's charge goes from +1 to 0. (+1/0) is shallow: no deeper state of its electron was found, and a hydrogen-like model with a calculated band mass of 0.16 free-electron masses binds it by roughly 0.013 eV. No negative state was found to be stable in the gap (though the crossing (+1/−1) lies only 0.07 eV inside the conduction band).", "Counting from the valence-band top, the study from r²SCAN's energies, in the same gap, has (+1/0) shallow, about 0.013 eV from the conduction-band bottom by a hydrogen-like model.", "At a charge of +1, it has 4 S at 2.46 Å, where Zn had 4 S at 2.38 Å.", "These further numbers aren't settled. Another state at a charge of 0 isn't counted, since some of the charge is in a band. If it is counted, then by HSE06's own states, at +1, 0 and −1, (+1/0) lies 0.33 eV inside the conduction band. The energy of so spread an electron depends on the cell. At its one k-point, the perfect crystal's lowest empty level lies 0.67 eV above the conduction-band bottom, and the electron gains up to 0.11 eV by exchange with itself."], "on_the_method": {"known_error": "This sort of defect wasn't checked systematically, but donors' levels deeper than 0.1 eV were 0.3 eV from measured ones on average, and anion vacancies' 0.5 eV."}}, "run_times": {"this_property": ["Our DFT code, r²SCAN single point (14 atoms, 3×3×3 k-mesh): 7 s on 4 vCPUs (Intel Xeon).", "Our DFT code, HSE06 single point with band energies (14 atoms, 3×3×3 k-mesh, bands at 1 k-point): 37 s on 16 vCPUs (Intel Xeon).", "Our DFT code, r²SCAN single point with band energies (14 atoms, 4×4×4 k-mesh, bands at 4 k-points): 8 s on 4 vCPUs (Intel Xeon).", "Our DFT code, r²SCAN DFPT Γ-point phonons, permittivity and Born charges with their ground state (14 atoms, 4×4×4 k-mesh, further k-points of its own for the field's response): 37 s on 16 vCPUs (AMD EPYC).", "pydefect, finite-size charge corrections, 13 runs: 2 to 3 s each on 4 vCPUs, summing to 33 s.", "Its runs, timed or not, include those on the perfect crystal, and the semilocal search for the defect's structures."]}}